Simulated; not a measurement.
{"formula": "YCuS2", "space_group": "P2_12_12_1", "property": "electric field gradients and quadrupole couplings", "method": {"name": "r²SCAN", "program": "dft", "known_error": "In our tests on 74 crystals, 83 quadrupole couplings of various elements lay typically 10% from the measured ones, and within 25% four times in five, though small ones can be far off."}, "notes": ["The gradients are for atoms at rest. Vzz is the tensor's principal value of largest size. A coupling is the size of eQVzz/h, for the isotope's tabulated quadrupole moment Q (Stone, IAEA, INDC(NDS)-0833, 2021). A site's number counts its element's sites in the structure's order.", "The remaining notes are on the crystal's structure and ground state.", "r²SCAN puts Cu's and Ag's filled d levels too high, so such a compound's gap is typically 0.6 to 1.1 eV too narrow, and can close."], "caution": "Some of these results are doubtful; see the notes after them.", "structure": {"cell": {"a": 4.21, "b": 6.059, "c": 12.557}, "sites": [["Y", "4a", 0.2272, 0.1862, 0.1233], ["Cu", "4a", 0.008, 0.3111, 0.6287], ["S", "4a", 0.2266, 0.1127, 0.7767], ["S", "4a", 0.2331, 0.5241, 0.9804]], "relaxed_in": "r²SCAN", "starting_structure": "a calculated one from the Materials Cloud three-dimensional crystals database, as copied in the data set Massive Atomic Diversity"}, "values": {"sites": {"Y": {"Vzz_1e21_V_per_m2": 3.47, "asymmetry": 0.66}, "Cu": {"Vzz_1e21_V_per_m2": 2.65, "asymmetry": 0.67, "Vzz_axis": "at 63° to its shortest bond (to S)", "isotope": "63Cu", "quadrupole_coupling_size_MHz": 14.1, "highest_NQR_line_MHz": 7.55}, "S1": {"Vzz_1e21_V_per_m2": 5.27, "asymmetry": 0.56, "isotope": "33S", "quadrupole_coupling_size_MHz": 8.85, "highest_NQR_line_MHz": 4.65}, "S2": {"Vzz_1e21_V_per_m2": 3.74, "asymmetry": 0.99, "isotope": "33S", "quadrupole_coupling_size_MHz": 6.27, "highest_NQR_line_MHz": 3.61}}}, "ground_state": {"method": "r²SCAN", "program": "dft", "energy_above_hull_meV_per_atom": 52, "magnetic_order": "none"}, "notes_on_the_results": {"notes": ["By Löwdin's projections, Cu's d orbitals hold 9.80 electrons, and dxy + dx²−y² − (dxz + dyz)/2 − dz² is −0.03, with z along the axis of Vzz. These counts move charge from anions to cations, so they compare only between sites with like neighbours, and to about 0.03 electron. A positive imbalance makes Vzz more positive, but uneven p orbitals, which aren't counted, often outweigh it.", "Where the asymmetry is near 1, Vzz's sign and axis say little.", "The remaining notes are on the crystal's structure and ground state.", "The crystal lies 52 meV per atom above another structure of this formula, one from the Materials Project in space group Pnma."]}, "run_times": {"this_property": ["r²SCAN single point with electric field gradients (16 atoms, 150 k-points): 36 s on 4 vCPUs (AMD EPYC).", "r²SCAN single point (16 atoms, 150 k-points): 41 s on 4 vCPUs (AMD EPYC).", "Together these used 5.1 vCPU-minutes."]}}